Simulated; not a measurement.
{"formula": "CaMg2", "space_group": "P6_3/mmc", "property": "electron–phonon coupling and superconductivity", "method": {"name": "Harmonic phonons and their coupling to the electrons by linear response in r²SCAN, without spin–orbit coupling, and then the isotropic Eliashberg equations, with an assumed μ* of 0.13, the conventional value (arXiv:cond-mat/9604124), which we take at the phonons' root mean square energy", "program": "dft", "known_error": "In our tests on 39 superconductors it gave 0.3 to 5.5 times the measured transition temperature, and typically 1.3 times, on 20 its λ was typically 1.5 times the value inferred from experiment, and a few metals that hardly superconduct, or don't, got transitions of up to 12 K."}, "notes": ["The mesh of phonons stands for a supercell 12 Å wide. The electrons' smearing of 0.4 eV, with which the phonons were calculated, can hide a weak charge-density wave. For the sums over the Fermi surface, the phonons and their coupling were interpolated onto a much denser mesh.", "A transition temperature of zero means that none was found down to 0.1 K."], "caution": "Some of these results are doubtful; see the notes after them.", "values": {"electron_phonon_coupling_lambda": 0.21, "lambda_by_the_element_that_moves": {"Ca": 0.06, "Mg": 0.14}, "three_lowest_branches_share_of_lambda_percent": 12, "most_strongly_coupled_share_of_the_zone_that_gives_half_of_lambda_percent": 47, "superconducting_temperature_K": 0.0, "superconducting_temperature_at_other_mu_star_K": {"0.10": 0, "0.16": 0}, "superconducting_temperature_anisotropic_K": 0.0, "sommerfeld_coefficient_with_phonon_enhancement_mJ_per_K2_per_mol_of_formula_units": 4.6, "states_of_both_spins_at_fermi_level_per_eV_per_atom": 0.54, "plasma_energy_eV": 4.2, "root_mean_square_fermi_speed_1e6_m_per_s": 0.6, "coupling_weighted_logarithmic_mean_phonon_energy_meV": 18, "coupling_weighted_root_mean_square_phonon_energy_meV": 20, "lambda_times_mean_square_phonon_energy_meV2": 87, "phonon_energy_below_which_half_of_lambda_lies_meV": 20, "highest_phonon_energy_meV": 35}, "structure": {"cell": {"a": 6.232, "c": 10.083}, "sites": [["Ca", "4f", "1/3", "2/3", 0.0619], ["Mg", "2a", 0, 0, 0], ["Mg", "6h", 0.8315, 0.663, 0.25]], "relaxed_in": "r²SCAN", "starting_structure": "a measured one from the Crystallography Open Database"}, "ground_state": {"method": "r²SCAN", "program": "dft", "energy_above_hull_meV_per_atom": 0, "magnetic_order": "none"}, "notes_on_the_results": {"notes": ["With an eighth of the points on the mesh for the Fermi surface, λ comes out 1% lower. The full mesh's density of states is within 3% of the converged one. The phonons' own mesh wasn't refined."]}, "run_times": {"this_property": ["r²SCAN single point, 2 runs (12 atoms): 7 s (48 k-points) and 16 s (320 k-points) on 4 vCPUs (AMD EPYC).", "r²SCAN relaxation, 2 runs (12 atoms, 4 steps): 7 s (144 k-points) and 10 s (320 k-points) on 16 vCPUs (AMD EPYC).", "r²SCAN DFPT electron–phonon coupling with its ground state, Boltzmann resistivity and Eliashberg equations (12 atoms, 6×6×6 k-mesh, 2×2×2 q-mesh, 14×14×14 fine k- and q-mesh): 14 min on 60 vCPUs (AMD EPYC).", "Together these used 15 vCPU-hours."]}}